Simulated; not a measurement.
{"formula": "SbBO3", "space_group": "P-1", "property": "effective masses", "method": {"name": "r²SCAN+rVV10 without spin–orbit coupling or phonons, as the bare bands' conductivity masses, averaged over each edge's carriers at 300 K", "program": "The DFT code and BoltzTraP2 26.3.1", "known_error": "In our tests against HSE06 with spin–orbit coupling, r²SCAN's mean masses were 8% off for the electrons of 12 semiconductors and 13% off for the holes of nine, which were mostly too light."}, "notes": ["A carrier's mass is the harmonic mean over directions.", "The distance to the next band is the least at one k-point, among the states within 0.1 eV of the edge.", "Coordinates of k are in the reciprocal axes of the conventional cell.", "The remaining notes are on the crystal's structure and ground state.", "The gap in r²SCAN+rVV10 is typically 20 to 30% too narrow, by our tests."], "caution": "The crystal's structure or ground state is in some doubt; see the notes after the results.", "values": {"electron_mass_mₑ": 1.2, "electron_masses_by_direction_mₑ": {"at 16° from [11−1]": 0.82, "at 21° from [1−10]": 1.1, "at 4° from [011]": 2.9}, "electron_mass_within_layers_mₑ": 1.1, "electron_density_of_states_mass_mₑ": 1.8, "effective_density_of_conduction_states_at_300_K_per_cm3": 6.2e+19, "conduction_bottom_at": "near k = (−0.01, 0.48, 0.43)", "distance_to_the_next_conduction_band_eV": 0.52, "hole_mass_mₑ": 0.92, "hole_masses_by_direction_mₑ": {"at 15° from [1−11]": 0.51, "at 23° from [110]": 1.2, "at 15° from [011]": 2.2}, "hole_mass_within_layers_mₑ": 0.83, "hole_density_of_states_mass_mₑ": 1.1, "effective_density_of_valence_states_at_300_K_per_cm3": 2.8e+19, "valence_top_at": "zone-boundary point k = (0.5, 0, 0)", "distance_to_the_next_valence_band_eV": 0.74}, "structure": {"cell": {"a": 4.61, "b": 4.759, "c": 6.175, "alpha": 78.75, "beta": 77.83, "gamma": 85.78}, "sites": [["Sb", "2i", 0.1022, 0.2489, 0.2445], ["B", "2i", 0.4905, 0.2547, 0.788], ["O", "2i", 0.2353, 0.3738, 0.9069], ["O", "2i", 0.2718, 0.5789, 0.3206], ["O", "2i", 0.4984, 0.9716, 0.7763]], "relaxed_in": "r²SCAN+rVV10", "starting_structure": "a calculated one from the Alexandria database"}, "ground_state": {"method": "r²SCAN+rVV10", "program": "dft", "energy_above_hull_meV_per_atom": 54, "magnetic_order": "none"}, "notes_on_the_results": {"notes": ["The remaining notes are on the crystal's structure and ground state.", "Started from a learned potential's guess instead, DFT relaxes the crystal into another form, with space group P-1 and 13.53 Å³ per atom, which is 4 meV per atom lower.", "Another structure of this formula, one built by analogy with a form of BiBO₃, in space group P2_1/c, lies 20 meV per atom below the crystal."]}, "run_times": {"this_property": ["r²SCAN+rVV10 single point with band energies, 5 runs (10 atoms, 75 k-points): from 6 s (bands at 217 k-points) to 8 s (bands at 320 k-points) on 16 vCPUs (AMD EPYC), summing to 34 s.", "r²SCAN+rVV10 single point with band energies (10 atoms, 75 k-points, bands at 1 k-point): 8 s on 4 vCPUs (AMD EPYC).", "BoltzTraP2, band interpolation and Boltzmann transport (10 atoms, 2 bands, 721 irreducible k-points): 13 s on 4 vCPUs (AMD EPYC).", "Together these used 10 vCPU-minutes."]}}